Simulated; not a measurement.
{"formula": "Co2RuGaC", "space_group": "P4/mmm", "property": "Mössbauer parameters", "of": {"nucleus": "99Ru"}, "method": {"name": "r²SCAN", "program": "dft", "known_error": "In our tests its isomer shifts missed 11 measured ones by 0.06 mm/s on average, of a range of 1.9."}, "notes": ["The parameters are for atoms at rest. Velocities are for the γ ray of 89.4 keV. The coupling is eQVzz, for the excited level's tabulated quadrupole moment Q of +231 mb (Stone, IAEA, INDC(NDS)-0833, 2021).", "The hyperfine field rests on the calculated magnetic order, leaves out its orbital and dipolar parts, which can be as large, and isn't given as a value. In our tests on two oxides, with parallel spins, it was 0.9 and 2.9 times the measured one.", "The isomer shift is against Ru metal, from the density at the nucleus by a straight line that is fitted to the measured shifts of 11 sites. Four of those are complex ions, which we calculated in salts of our own choice. We haven't compared this nucleus's calculated couplings with measured ones.", "The gradients are those of the magnetic state, whose order, uneven filling of the orbitals or slight distortion can give a site a gradient or an asymmetry that the structure's symmetry forbids.", "The remaining notes are on the crystal's structure and ground state.", "r²SCAN puts the magnetic metals Cr, Fe and Co too low in energy beside many of their compounds, so one that has been made can seem unstable, most of all where that element is among its competing phases.", "r²SCAN can give a metal moments that are too large, or that the real one lacks, and can choose the wrong order."], "values": {"sites": {"Ru": {"isomer_shift_mm_per_s": -0.46, "quadrupole_coupling_mm_per_s": -0.72, "Vzz_1e21_V_per_m2": -9.27, "asymmetry": 0, "Vzz_axis": "along c (towards a neighbouring C)", "contact_hyperfine_field_T": null}}}, "structure": {"cell": {"a": 3.75, "c": 3.984}, "sites": [["Co", "2e", 0, 0.5, 0.5], ["Ru", "1a", 0, 0, 0], ["Ga", "1c", 0.5, 0.5, 0], ["C", "1b", 0, 0, 0.5]], "relaxed_in": "r²SCAN", "starting_structure": "a calculated one from the Alexandria database"}, "ground_state": {"method": "r²SCAN", "program": "dft", "energy_above_hull_meV_per_atom": 134, "magnetic_order": "antiferromagnetic"}, "notes_on_the_results": {"notes": ["At Ru the calculation gives a contact hyperfine field of zero.", "By Löwdin's projections, Ru's d orbitals hold 7.35 electrons, and dxy + dx²−y² − (dxz + dyz)/2 − dz² is +0.45, with z along the axis of Vzz. These counts move charge from anions to cations, so they compare only between sites with like neighbours, and to about 0.03 electron. A positive imbalance makes Vzz more positive, but uneven p orbitals, which aren't counted, often outweigh it."]}, "run_times": {"this_property": ["r²SCAN single point with electric field gradients, 2 runs (10 atoms, spin-polarised): 34 s (1,620 k-points) and 47 s (3,388 k-points) on 16 vCPUs (AMD EPYC).", "r²SCAN single point (10 atoms, 784 k-points, spin-polarised): 60 s on 4 vCPUs (AMD EPYC).", "Together these used 26 vCPU-minutes."]}}